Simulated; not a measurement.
{"formula": "TiSn3O8", "space_group": "Immm", "property": "point defect", "of": {"defect": "N on O's site", "site": ["O", "4h", 0, 0.1964, 0.5]}, "method": {"name": "r²SCAN supercell at one k-point, searched from several starting structures in PBEsol, relaxed in VASP, given its energies by single points in our DFT code, corrected for its size, and set against HSE06's band edges, with VASP's changes of energy in a larger supercell of 252 atoms", "program": "VASP 6.6.1 for the supercells' structures, with our DFT code for their energies, our DFT code for the band edges and the permittivity, and pydefect 0.10.1 for the correction", "known_error": "Twenty-four acceptors' levels were 0.26 eV from measured ones on average, and mostly too deep; formation energies were 0.5 eV off for Schottky and Frenkel pairs, nearly all in halides, and a like calculation of neutral oxygen vacancies was 0.8 eV off; those tests had no larger supercell, with which 21 acceptors' error fell from 0.22 to 0.16 eV. All those tests but the oxygen vacancies' had VASP's energies for the supercells, and not our DFT code's. The cells weren't relaxed again in our DFT code, which would usually change the energies only slightly. A capture's relaxation and emission peak are more sensitive to that."}, "notes": ["N₂ and O₂ are taken as no richer than at 1000 K and 1 bar, and all else is at 0 K.", "The remaining notes are on the crystal's structure and ground state.", "The gap in r²SCAN is typically 20 to 30% too narrow, by our tests."], "caution": "Some of these results are doubtful; see the notes after them.", "values": {"host_band_gap_eV": 3.76, "stable_charges": null, "transition_levels": [{"charges": "+3/+2", "above_valence_band_eV": 0.62, "below_conduction_band_eV": 3.14}, {"charges": "+2/+1", "above_valence_band_eV": null, "below_conduction_band_eV": null}, {"charges": "+1/0", "above_valence_band_eV": null, "below_conduction_band_eV": null}, {"charges": "0/-1", "above_valence_band_eV": 2.27, "below_conduction_band_eV": 1.49}], "formation_energy_with_fermi_level_at_valence_band_top_eV": {"+3": 0.7, "+2": 1.33, "+1": null, "0": 2.83, "-1": 5.1}, "formation_energy_with_fermi_level_in_mid_gap_eV": 2.83, "growth_for_these_energies": {"favours_the_defect": "most", "chemical_potentials_from_elements_at_0_K_eV": {"N": -1.03, "O": -2.8}, "in_equilibrium_with": ["the phases into which the crystal would decompose, in its place", "N₂ gas at 1000 K and 1 bar", "elemental Sn", "solid TiO₂ from the Materials Project"]}, "unpaired_electrons": {"+3": 0, "+2": 1, "+1": 0, "0": 1, "-1": 0}, "capture_of_a_carrier": {"charge_before": -1, "captures": "hole", "zero_phonon_line_eV": 2.27, "relaxation_energy_eV": 0.94, "mean_phonon_energy_meV": 55, "huang_rhys_factor": 16.9, "classical_barrier_to_nonradiative_capture_eV": 0.48, "emission_peak_if_radiative_eV": 1.34, "emission_width_at_300_K_eV": 0.6}}, "structure": {"cell": {"a": 6.291, "b": 6.669, "c": 6.681}, "sites": [["Ti", "2a", 0, 0, 0], ["Sn", "2b", 0, 0.5, 0.5], ["Sn", "4f", 0.2492, 0.5, 0], ["O", "4g", 0, 0.2997, 0], ["O", "4h", 0, 0.1964, 0.5], ["O", "8m", 0.2392, 0, 0.1906]], "relaxed_in": "r²SCAN", "starting_structure": "an ordered model of a disordered alloy, made by putting other elements into a structure from the Materials Project or the Crystallography Open Database and relaxing it with the learned potential PET-OMat"}, "ground_state": {"method": "r²SCAN", "program": "our DFT code", "energy_above_hull_meV_per_atom": 28, "magnetic_order": "none"}, "notes_on_the_results": {"notes": ["Charges from +3 to −1 were calculated, in a supercell of 96 atoms whose images lie 11.3 Å apart. There, at one mean-value k-point, away from Γ, VASP relaxed 76 defect structures with PBEsol, and then, with r²SCAN, the best at each charge that the defect held. A relaxation stops, often at its first step in the second functional, once it is predicted to gain under 4 meV more in the first or 8 meV in the second, and that gain is counted. One that runs out of steps may have up to 50 meV left. The size correction (after Kumagai and Oba) uses a static permittivity of 19 to 23 by axis. Each of three sites of O had its own search through the charges. The numbers here are for the site O2, on which the defect costs least in r²SCAN, to within 0.05 eV, at a charge of 0.", "Aligned by the mean electrostatic potential, HSE06's valence-band top lies 0.83 eV below r²SCAN's, and its conduction-band bottom 0.48 eV above r²SCAN's, whose gap is 2.46 eV with the supercell's settings. These values leave out spin–orbit coupling, which hardly changes the ground state's gap. Unless it is said below, a deep level stays put while those edges move, so its depth changes by that edge's shift.", "The formation energies and levels are from single points in our DFT code with r²SCAN, at the same k-point, on the structures that VASP relaxed: the perfect cell's and the defect's at charges of +3, +2, +1, 0 and −1. The elements' energies are our DFT code's too, as the chemical potentials are. The structures, the spins, the orbitals that decide which states count, the changes in the larger supercell and the relaxation that follows a capture are VASP's. So are r²SCAN's own gap and band edges above, and the energy by which the perfect crystal traps a carrier, which therefore compares only roughly with the energies here. Any other structure's energy is VASP's, plus the two codes' difference at the nearest of those charges.", "With r²SCAN, VASP also relaxed the states that are stable or nearly so in a larger supercell, of 252 atoms whose images lie 14.8 Å apart, and corrected them likewise. That changed their energies by 0.00 eV at +3, −0.09 eV at +2, −0.03 eV at +1, 0.00 eV at 0 and −0.01 eV at −1. The results include those changes, while the structures, the relaxation that follows a capture and any other state's energy are the first cell's. Counting from the valence-band top, the first cell alone gave (+3/0) at 0.71 eV; (0/−1) at 2.28 eV. Not all of that is settled.", "At a charge of −1, it has 3 Sn at 1.97 to 2.01 Å, where O had 3 Sn at 2.02 to 2.05 Å. At a charge of 0, with one unpaired electron and 78% of the atoms' spin on one N, it has 3 Sn at 2.06 to 2.09 Å, where O had 3 Sn at 2.02 to 2.05 Å. At a charge of +2, with one unpaired electron and 74% of the atoms' spin on one N and one O, it has 1 O at 1.36 Å and 3 Sn at 2.18 to 2.22 Å, where O had 3 Sn at 2.02 to 2.05 Å, and lies 0.5 Å off the site, and one O atom has moved 1.2 Å towards the defect's site. At a charge of +3, it has 1 O at 1.25 Å and 1 Sn at 2.10 Å, where O had 3 Sn at 2.02 to 2.05 Å (of which 2 Sn are now 2.70 to 3.62 Å away), and lies 1.6 Å off the site, and one Sn atom has moved 0.9 Å away from the defect's site.", "These energies put the crystal 28 meV per atom above its competing phases of other formulas, which is within the functional's error, so it is taken as level with them, which narrows the chemical potentials' range or fixes them.", "At a charge of −1 the defect can capture a hole from the valence-band top, which frees 2.27 eV. The atoms then move, by 2.0 amu^½ Å in mass-weighted distance, and give 0.94 eV to phonons, so the emission peaks at 1.34 eV. Of that relaxation, 0.32 eV is the correction for the cell's size, mostly for the ions' polarisation beyond it. The motion and its forces are only those within the cell. By the forces that set off that motion, the phonons' mean energy is 55 meV, and so the Huang–Rhys factor is 17. That makes the band 0.54 eV wide at half its height in the cold, and 0.60 eV at 300 K. The two states' parabolas cross 0.48 eV up, which is the classical barrier to capture without light. Any error in HSE06's gap passes into these energies. Stiff modes rule the phonons' mean energy, so the Huang–Rhys factor is a lower bound. The hole is taken from its band's edge, though by this method it first traps itself in this crystal, by 0.26 eV, which would lower the zero-phonon line by as much. In our tests in GaN, this method's emission peaks were 0.15 to 0.9 eV too low.", "The levels on the other sites are only for information, and are from r²SCAN's energies in the first supercell, counted from HSE06's valence-band top. On O1 it costs 0.07 eV more in mid-gap, and has (+3/+2) at 0.50 eV; (+2/0) at 1.05 eV; (0/−1) at 2.03 eV. On O3 it costs 0.12 eV more in mid-gap, and has (+3/0) at 0.98 eV; (0/−1) at 2.04 eV.", "The closed shell at a charge of +1 came out unstable beside a stable open one, from whose structure it wasn't started. So a lower form or spin of it may have been missed, and its energy and levels aren't settled.", "These numbers aren't settled, and are only for information. The charges that came out stable are +3, +2, 0 and −1. With the Fermi level at the valence-band top, the formation energy came out at 2.43 eV at a charge of +1. Counted from the valence-band top, the runs put the level (+2/0) at 0.75 eV.", "The level (+3/+2) lies inside r²SCAN's own valence band, and would leave the gap if it moved with that edge to HSE06's. Its structure at a charge of +1 isn't described here, and may differ by bonds that are broken or made. Only the nearest neighbours are listed, so longer bonds may be left out. An element's sites are numbered in the order in which the structure lists them. In such a compound of Ti, HSE06's gap may be too wide as well as too narrow, and the levels' depths err with it. The edges' error also passes into the formation energies of charged states, and of those with a shallow or localised carrier."]}, "run_times": {"this_property": ["Our DFT code, r²SCAN single point, 7 runs: from 6 s (12 atoms, 4×4×4 k-mesh) to 86 s (96 atoms, 1 k-point, spin-polarised, charged cell) on 4 vCPUs (Intel Xeon), summing to 5.6 min.", "Our DFT code, HSE06 single point with band energies (12 atoms, 4×4×4 k-mesh, bands at 1 k-point): 25 s on 16 vCPUs (Intel Xeon).", "Our DFT code, r²SCAN single point with band energies (12 atoms, 5×5×5 k-mesh, bands at 4 k-points): 8 s on 4 vCPUs (Intel Xeon 6975P-C).", "Our DFT code, r²SCAN DFPT Γ-point phonons, permittivity and Born charges with their ground state (12 atoms, 108 k-points, further k-points of its own for the field's response): 29 s on 16 vCPUs (Intel Xeon).", "pydefect, finite-size charge corrections, 81 runs: 2 to 3 s each on 4 vCPUs (AMD EPYC), summing to 2.8 min.", "Its runs, timed or not, include those on the perfect crystal, and any on an element, but not those behind its hull of competing phases."]}}